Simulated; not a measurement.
{"formula": "La6Pt5Au", "space_group": "C2/m", "property": "Bader charges", "method": {"name": "r²SCAN, with Bader's analysis of the density", "program": "our DFT code", "known_error": "In our tests on over 100 crystals, our DFT code's and VASP's mean charges of an element differed by 0.01 e in the median, and by about 0.3 e at most, in perchlorates, where our DFT code's match a calculation with all the electrons."}, "notes": ["A Bader charge is not an oxidation state: in a salt it's usually smaller, and in an alloy it also counts how the atoms share the space.", "Our own script averages the atoms' charges, and gives any maximum of the density on a bond between two like atoms of a non-metal or metalloid to those atoms.", "Electrons between the atoms, as in an electride, count as an atom's unless the density has a maximum there.", "The values leave out spin–orbit coupling."], "structure": {"cell": {"a": 7.409, "b": 12.826, "c": 7.383, "beta": 109.55}, "sites": [["La", "4i", 0.2383, 0, 0.7531], ["La", "8j", 0.2414, 0.1726, 0.2432], ["Pt", "2a", 0, 0, 0], ["Pt", "4g", 0, 0.3376, 0], ["Pt", "4h", 0, 0.1674, 0.5], ["Au", "2d", 0, 0.5, 0.5]], "relaxed_in": "r²SCAN", "starting_structure": "a calculated one from the Alexandria database"}, "values": {"mean_charges_e": {"La": 1.56, "Pt": -1.62, "Au": -1.25}, "mean_basin_volumes_Å3": {"La": 22.0, "Pt": 33.0, "Au": 33.5}}, "ground_state": {"method": "r²SCAN", "program": "our DFT code", "energy_above_hull_meV_per_atom": 27, "magnetic_order": "none"}, "run_times": {"this_property": ["Our DFT code, r²SCAN single point with Bader charges (12 atoms, 288 k-points): 32 s on 16 vCPUs (AMD EPYC)."]}}